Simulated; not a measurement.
{"formula": "Ca2Rh4ZnSb3", "space_group": "P-4m2", "property": "orbital make-up of the electronic states", "method": {"name": "r²SCAN, with Löwdin's projections of the states", "program": "our DFT code", "known_error": "In our tests on 61 crystals, our DFT code and VASP agreed within 0.05 eV on a centre and 1 point on a share nine times in ten, but another choice of orbitals often changes a share by 10 to 60% of itself, and typically moves a centre by 0.1 eV, or by 0.3 for an early metal's d and 0.7 for a metal's p."}, "notes": ["Our DFT code projects the states on free atoms' orbitals, made orthogonal by Löwdin's method, and our own script averages over energy, so counts and shares are approximate.", "A shell's centre is the mean energy of the middle 80% of its filled states, over all its element's atoms, and its marks are the means around their 10% and 90% points. Its count includes its share of the bonds, so a formally empty shell has one too.", "In our tests against measurement (in arXiv:1505.05245 and arXiv:2007.11150), r²SCAN put the d states of Zn and Cd 1.6 to 3.2 eV too high.", "Energies are from the Fermi level, and states are counted down to −12 eV, or −17 for Zn 3d, Sb 5s and Sb 5p. A shell may have gaps between its marks, so its centre is a mean and needn't be a level. Weight in a distant band can pull a mark far out, and the centre too.", "Densities of states are of both spins, and are converged to about 5%, except beside narrow peaks and in dips. Those at the Fermi level are averaged over about 0.1 eV, so beside a steep edge they take in its tail.", "The rest of the states lies in shells that aren't named, such as most elements' outer s, or in no orbital, as between the atoms. Most metals' empty p shells aren't projected on, so their neighbours' counts and shares take in part of that weight.", "The empty d shell of Ca is projected on for the shares, and not for the counts.", "The d shell of Ca is wide enough to take in part of the neighbours' states, so its weight at the Fermi level can be too high.", "These states are calculated without spin–orbit coupling, which would split Sb 5p."], "values": {"filled_shells": {"Rh 4d": {"electrons_per_atom": 8.6, "centre_eV": -2.59, "lower_mark_eV": -4.6, "upper_mark_eV": -1.2}, "Zn 3d": {"electrons_per_atom": 10.0, "centre_eV": -7.32, "lower_mark_eV": -7.4, "upper_mark_eV": -7.0}, "Sb 5s": {"electrons_per_atom": 1.6, "centre_eV": -10.32, "lower_mark_eV": -11.0, "upper_mark_eV": -5.8}, "Sb 5p": {"electrons_per_atom": 3.6, "centre_eV": -3.89, "lower_mark_eV": -5.6, "upper_mark_eV": -0.8}}, "states_at_the_fermi_level_per_eV_per_atom": 0.52, "mean_states_per_eV_per_atom_in_ranges_from_the_fermi_level": {"−1.5 to 0 eV": 0.54, "−0.3 to 0 eV": 0.56, "0 to 0.3 eV": 0.51, "0 to 1.5 eV": 0.47}, "shares_at_the_fermi_level_percent": {"Rh 4d": 42, "Sb 5p": 29, "Ca 3d": 15, "Sb 5s": 2, "the rest": 12}, "states_at_the_fermi_level_per_eV_per_atom_of_its_element": {"Ca 3d": 0.38, "Rh 4d": 0.54, "Zn 3d": 0.011, "Sb 5s": 0.032, "Sb 5p": 0.5}}, "structure": {"cell": {"a": 4.318, "c": 10.844}, "sites": [["Ca", "2g", 0, 0.5, 0.258], ["Rh", "1a", 0, 0, 0], ["Rh", "1b", 0.5, 0.5, 0], ["Rh", "2g", 0, 0.5, 0.6292], ["Zn", "1c", 0.5, 0.5, 0.5], ["Sb", "1d", 0, 0, 0.5], ["Sb", "2g", 0, 0.5, 0.8639]], "relaxed_in": "r²SCAN", "starting_structure": "a calculated one from the Alexandria database"}, "ground_state": {"method": "r²SCAN", "program": "our DFT code", "energy_above_hull_meV_per_atom": 38, "magnetic_order": "none"}, "notes_on_the_results": {"notes": ["Within 1.5 eV of the Fermi level the density of states, per eV and atom and averaged over about 0.1 eV, is highest (0.94) at −1.40 eV. Within 1.5 eV of the Fermi level it is lowest (0.29) at the upper end of that range."]}, "run_times": {"this_property": ["Our DFT code, r²SCAN single point with density of states, 2 runs (10 atoms, 256 k-points, 1,350-point k-mesh for the density of states): 27 to 31 s each on 16 vCPUs (AMD EPYC).", "Of these, the runs added for the analysis of the shells (methods run: r²SCAN) used 8.3 vCPU-minutes.", "Of these, the runs added for the analysis of the Fermi level (methods run: r²SCAN) used 7.2 vCPU-minutes.", "A calculation may also rest on runs that weren't added for it."]}}